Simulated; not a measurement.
{"formula": "Ti5Ir3", "space_group": "P4/mmm", "property": "Mössbauer parameters", "of": {"nucleus": "193Ir"}, "method": {"name": "r²SCAN", "program": "dft", "known_error": "These runs use's own PAW data, which differ from the ground state's."}, "notes": ["Spin–orbit coupling is left out, which can move the gradients at and beside Ir. In our tests it moved some heavy elements' by next to nothing, and Bi's in Bi₂Se₃ by over half."], "values": {"sites": {"Ir1": {"isomer_shift_mm_per_s": 1.39, "quadrupole_splitting_mm_per_s": -2.03, "Vzz_1e21_V_per_m2": -13.1, "asymmetry": 0, "Vzz_axis": "along c"}, "Ir2": {"isomer_shift_mm_per_s": 1.36, "quadrupole_splitting_mm_per_s": -1.27, "Vzz_1e21_V_per_m2": -8.23, "asymmetry": 0, "Vzz_axis": "along c"}}, "mean_isomer_shift_mm_per_s": 1.37}, "structure": {"cell": {"a": 3.063, "c": 12.916}, "sites": [["Ti", "1a", 0, 0, 0], ["Ti", "2g", 0, 0, 0.2462], ["Ti", "2h", 0.5, 0.5, 0.3771], ["Ir", "1b", 0, 0, 0.5], ["Ir", "2h", 0.5, 0.5, 0.1207]], "relaxed_in": "r²SCAN", "starting_structure": "a calculated one from the Alexandria database"}, "ground_state": {"method": "r²SCAN", "program": "dft", "energy_above_hull_meV_per_atom": 18, "magnetic_order": "none"}, "notes_on_the_results": {"notes": ["The parameters are for atoms at rest. Velocities are for the γ ray of 73 keV. The splitting has the sign of eQVzz, for the ground level's tabulated quadrupole moment Q of +751 mb (Stone, IAEA, INDC(NDS)-0833, 2021). A site's number counts its element's sites in the structure's order.", "By Löwdin's projections in the DFT code, Ir1's d orbitals hold 8.00 electrons, and dxy + dx²−y² − (dxz + dyz)/2 − dz² is +0.05, with z along the axis of Vzz; Ir2's d orbitals hold 8.00 electrons, and dxy + dx²−y² − (dxz + dyz)/2 − dz² is +0.05, with z along the axis of Vzz. These counts move charge from anions to cations, so they compare only between sites with like neighbours, and to about 0.03 electron. A positive imbalance makes Vzz more positive, but uneven p orbitals, which aren't counted, often outweigh it.", "The isomer shift is against Ir metal, from the density at the nucleus by a straight line that is fitted to the measured shifts of 7 sites. So few sites make the known error itself unsure, and five of them are complex ions, which we calculated in salts of our own choice."]}, "run_times": {"this_property": ["r²SCAN single point with electric field gradients (8 atoms, 3,200 k-points): 30 s on 4 vCPUs (AMD EPYC).", "r²SCAN single point with electric field gradients on a coarser k-mesh as a check (8 atoms, 1,536 k-points): 28 s on 4 vCPUs (Intel Xeon).", "r²SCAN single point (8 atoms, 768 k-points): 16 s on 4 vCPUs (AMD EPYC).", "Together these used 4.9 vCPU-minutes."]}}